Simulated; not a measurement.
{"title": "Diffusion of Li through TiB₂, by Ti vacancies", "series": ["Guests in TiB₂, on the Ti site", "Li in conducting borides, oxides and phosphides, on a metal's site"], "method": "Plane-wave PAW DFT in our DFT code, in a neutral periodic cell of the ideal crystal, of fixed size, at 0 K, with no zero-point energy or spin–orbit coupling. The learned potential PET-OMat-S 1.0 proposed starting structures, and gives none of the values. r²SCAN relaxed them with quicker settings: a 2×2×2 k-mesh, a smearing of 0.2 eV, coarser grids, larger cores for a host's late metals, and plane waves that fade out around 390 eV. r²SCAN's energies are single points at those structures, on a 6×6×5 mesh (interpolated from a coarser one) with that cutoff at 390 eV and a search for lower electronic and magnetic states, and are extrapolated from a smearing of 0.1 eV to none. PBEsol, RPBE and optB86b-vdW gave single points on the coarse mesh, with spin only where r²SCAN has moments and with those structures stretched to each one's own lattice, and take r²SCAN's correction for the mesh.", "search": "The potential found 8 forms and tried 54 paths between them. r²SCAN then made 9 relaxations, screened the saddles that could matter by single points, and made 4 climbing-image elastic bands, from bent starts. No saddle's vibrations were calculated. The search allows one vacancy, within 5.5 Å of the guest, and at most one host atom on a wrong site, so it leaves out clusters of vacancies. This is diffusion through the perfect lattice, while in a real film grain boundaries are often much faster.", "definitions": "The migration barrier is the highest saddle of the lowest path found on which the guest can travel without end, over the defect's lowest form. The pair has to travel as a whole, so the vacancy must also get round the guest, or leave it and come back. A binding energy is positive where the two attract. The activation energies are the highest saddle over the lone guest on its site, with and without the cost of making the vacancy, and hold at low temperature while few guests are paired. But where a vacancy costs less than the binding energy, most guests on these sites are paired in equilibrium, so the one with equilibrium vacancies counts from the pair, and equals the migration barrier. Clusters aren't allowed for. A guest that prefers another sort of site has to pay that difference too. A removed host atom goes to a reservoir at either of two limits. Each is where the host meets that pure element (hexagonal close-packed Ti; α-rhombohedral B) or, if that comes first, where the other element's vacancies cost nothing. Each method has its own limits, which are named as in r²SCAN. These are outer bounds, which ignore antisites, the host's other compounds and any that the guest would form. A relaxation volume is by how much the defect would swell the crystal at a fixed shape (which the bulk modulus also assumes), and directions are on the conventional cell's three axes.", "known_errors": "Against measurements, the main method's activation energies with equilibrium vacancies, taken at a pure element's chemical potential or midway between the two and not at these records' narrower limits, were 51% off on average (2.25 eV, and at worst 101% too high, for Mo in MoSi₂) for 10 cases in TiC, ZrC, NbC, NiAl, MoSi₂, TiSi₂, CoSi₂ and TiN, and 9 were too high. That misses our mark for the values. The other functionals erred alike. The cell's size and the search's limits explain a part. The rest, which wasn't tested, is probably that real samples are off stoichiometry, and diffuse by clusters of defects or along boundaries. So diffusion in a real film may be many decades faster. The barrier wasn't checked apart from the other terms. In tests, a final mesh 1.6 times as dense moved 9 barriers by 0.01 eV on average (0.4% of their size, and 0.03 eV at most), and 21 vacancies' formation energies by 0.03 eV on average (1.4% of their size, and 0.13 eV at most). Cells of twice the size moved 14 barriers by 0.09 eV on average (3.0% of their size, and 0.39 eV at most), and 12 vacancies' formation energies by 0.07 eV on average (2.3% of their size, and 0.29 eV at most). VASP in our DFT code's place moved 7 barriers by 0.01 eV on average (0.3% of their size, and 0.02 eV at most), and 4 vacancies' formation energies by 0.01 eV on average (0.3% of their size, and 0.02 eV at most). The search can miss a lower path or form. Of 53 routes that a test searched again, twice as hard and with other potentials, 4 ended with a saddle or a resting form over 0.1 eV lower, and 2 with one that much higher, by up to 23% of the barrier. Binding energies are less sure in proportion. The denser mesh moved 7 of them by 0.03 eV on average (9% of their size, and 0.06 eV at most), and the larger cells moved 10 by 0.04 eV (10%, and 0.14 eV at most).", "doubts": ["Some of these results are doubtful; see the notes after them."], "host": {"name": "TiB₂", "structure": "AlB₂ type", "space_group": "P6/mmm (191)", "r²SCAN lattice constants, Å": [3.025, 3.025, 3.222], "r²SCAN bulk modulus, GPa": 263, "supercell": "192 sites, at least 12.1 Å from their images", "formation energy, eV per atom": {"r²SCAN": -1.12, "PBEsol": -1.13, "RPBE": -1.04, "optB86b-vdW": -1.1}, "r²SCAN mean Bader charges, e": {"Ti": 1.54, "B": -0.77}, "r²SCAN chemical potentials, in eV from the pure elements'": {"Ti-rich": {"Ti": 0.0, "B": -1.68}, "B-rich": {"Ti": -3.36, "B": 0.0}}}, "values": {"migration barrier, eV": {"r²SCAN": 4.97, "PBEsol": 5.11, "RPBE": 4.76, "optB86b-vdW": 4.93}, "vacancy's formation energy, eV": {"against pure Ti": {"r²SCAN": 5.19, "PBEsol": 5.6, "RPBE": 4.92, "optB86b-vdW": 5.27}, "Ti-rich": {"r²SCAN": 5.19, "PBEsol": 5.6, "RPBE": 4.92, "optB86b-vdW": 5.27}, "B-rich": {"r²SCAN": 1.82, "PBEsol": 2.21, "RPBE": 1.81, "optB86b-vdW": 1.98}}, "activation energy with equilibrium vacancies, eV": {"Ti-rich": {"r²SCAN": 10.62, "PBEsol": 11.12, "RPBE": 10.06, "optB86b-vdW": 10.6}, "B-rich": {"r²SCAN": 7.26, "PBEsol": 7.73, "RPBE": 6.96, "optB86b-vdW": 7.31}}, "binding energy of the lowest pair, eV": {"r²SCAN": -0.46, "PBEsol": -0.41, "RPBE": -0.38, "optB86b-vdW": -0.39}, "activation energy at a fixed concentration of vacancies, eV": {"r²SCAN": 5.43, "PBEsol": 5.52, "RPBE": 5.14, "optB86b-vdW": 5.33}, "r²SCAN binding energy of a pair 5.24 Å apart, eV": -0.46, "the path's highest hop that moves the guest": {"in which": "the guest moves 2.94 Å", "its top over the lowest pair, eV": {"r²SCAN": 1.68, "PBEsol": 1.7, "RPBE": 1.59, "optB86b-vdW": 1.66}}, "directions": "That barrier is for travel within the (0 0 1) plane or any equivalent. A vacancy that goes further than 5.5 Å from the guest wasn't tried, and might open more directions at that barrier.", "migration barrier in all three dimensions (an upper bound), eV": {"r²SCAN": 8.61, "PBEsol": 8.66, "RPBE": 8.17, "optB86b-vdW": 8.47}, "agreement": "r²SCAN, PBEsol, RPBE and optB86b-vdW put the migration barrier from 4.76 to 5.11 eV, a spread of 7% of r²SCAN's value."}, "rates": {"about": "Each is log₁₀ of a rate in s⁻¹, as ν exp(−E/kT) with that functional's energy. ν is 7.3 THz, the frequency in a sine-shaped well of the limiting hop's r²SCAN height, length and mass. That leaves out the entropy and the number of equivalent hops, which can add two or more decades, and an error of 0.1 eV is 0.75 decades at 400 °C.", "one pair's passages over the highest saddle": {"100 °C": {"r²SCAN": -54.3, "PBEsol": -56.2, "RPBE": -51.5, "optB86b-vdW": -53.8}, "400 °C": {"r²SCAN": -24.3, "PBEsol": -25.4, "RPBE": -22.8, "optB86b-vdW": -24.1}, "800 °C": {"r²SCAN": -10.5, "PBEsol": -11.1, "RPBE": -9.5, "optB86b-vdW": -10.3}}}, "the lowest form, in r²SCAN": {"form": "The guest is on a site of Ti, 0.01 Å from its centre. Empty site: Ti (5.2 Å from the guest).", "guest's nearest atoms' distances, Å": {"B": [2.36, 2.37, 2.37, 2.37, 2.37, 2.37, 2.37, 2.37, 2.37, 2.37, 2.38, 2.38], "Ti": [3.01, 3.01, 3.02, 3.02, 3.03, 3.03]}, "guest's Bader charge, e": 0.87, "guest's Bader volume, Å³": 2.7, "guest's moment, μB": 0.0, "relaxation volume, Å³": -1.7, "atoms around the guest (x y z from it, Å)": "B 0.00 1.73 -1.61; B 0.00 1.73 1.61; B 1.50 -0.87 1.61; B 1.50 -0.87 -1.61; B -0.01 -1.74 -1.61; B -0.01 -1.74 1.61; B -1.51 0.87 1.61; B -1.51 0.87 -1.61; B -1.51 -0.87 1.61; B -1.51 -0.87 -1.61; B 1.51 0.87 -1.62; B 1.51 0.87 1.62; Ti 1.50 -2.61 0.00; Ti -1.51 2.60 0.00; Ti 3.02 0.00 0.00; Ti 1.51 2.61 0.00; Ti -3.03 0.00 0.00; Ti -1.52 -2.62 0.00; Ti -0.01 -0.01 3.23; Ti -0.01 -0.01 -3.24"}, "the highest saddle, in r²SCAN": {"on a hop in which": "an atom of Ti moves 3.01 Å", "that atom's nearest atoms' distances, Å": {"B": [2.02, 2.02, 2.21, 2.21, 2.53, 2.53, 2.53, 2.53], "Li": [2.46]}, "guest's nearest atoms' distances, Å": {"B": [2.19, 2.2, 2.28, 2.28, 2.29, 2.29, 2.49, 2.49, 2.49, 2.5, 2.83, 2.84], "Ti": [2.46, 2.77, 2.77]}, "guest's Bader charge, e": 0.85, "guest's Bader volume, Å³": 2.7, "guest's moment, μB": 0.0, "relaxation volume, Å³": 3.2, "atoms around the guest (x y z from it, Å)": "B -1.26 0.73 -1.63; B -1.26 0.73 1.64; B -1.24 -1.01 -1.62; B 0.26 1.58 -1.62; B -1.24 -1.01 1.63; B 0.26 1.58 1.63; Ti 2.13 -1.23 0.01; B 0.30 -1.87 -1.61; B 1.77 0.68 -1.61; B 0.30 -1.87 1.63; B 1.77 0.68 1.63; Ti -2.76 -0.15 0.01; Ti -1.25 2.47 0.01; B 1.76 -1.02 -1.96; B 1.76 -1.02 1.98; Ti -1.19 -2.73 0.01; Ti 1.77 2.40 0.01; Ti 0.23 -0.13 -3.28; Ti 0.23 -0.13 3.29"}, "path": {"about": "Energies here are r²SCAN's with the quicker settings, over form A, which is the lowest with the final ones. These hops can be repeated without end, and each round advances the guest by 1.51 Å along [0 1 0] on average.", "forms": {"A": {"energy, eV": 0.0, "form": "The guest is on a site of Ti, 0.01 Å from its centre. Empty site: Ti (5.2 Å from the guest)."}, "B": {"energy, eV": 0.13, "form": "The guest is on a site of Ti, 0.04 Å from its centre. Empty site: Ti (3.0 Å from the guest)."}}, "hops": [{"from": "B", "to": "B", "in which": "an atom of Ti moves 3.01 Å", "top, eV": 4.96}, {"from": "B", "to": "B", "in which": "the guest moves 2.94 Å", "top, eV": 1.67}]}, "notes_on_the_results": {"doubts": ["In r²SCAN the guest and a vacancy on the Ti sites still repel by 0.46 eV when 5.24 Å apart. If that comes from the cell's size, that site's solution, binding and activation energies are off by up to as much."]}, "run_times": ["r²SCAN relaxation of the perfect supercell, in our DFT code (192 atoms): 76 s on 16 vCPUs (AMD EPYC).", "r²SCAN single points at the full cutoff, on the fine mesh with a search for lower electronic states, and on the coarse mesh, in our DFT code, 2 runs (191 to 192 atoms): 804 to 831 s each on 16 vCPUs (AMD EPYC, Intel Xeon).", "single points in PBEsol, RPBE, optB86b-vdW, in our DFT code, 2 runs (191 to 192 atoms): 163 to 170 s each on 8 vCPUs (AMD EPYC).", "relaxations of a reference crystal or molecule in each functional, in our DFT code, 8 runs (2 to 36 atoms): 6 to 49 s each on 8 vCPUs (AMD EPYC).", "a search for forms and paths with the learned potential PET-OMat-S 1.0, which only proposes structures (191 atoms): 1,857 s on 8 vCPUs (AMD EPYC).", "a stretch of the search for the lowest path, which is many r²SCAN relaxations and elastic bands, in our DFT code (191 atoms): 113 s on one H100.", "r²SCAN single points at the full cutoff, on the fine mesh with a search for lower electronic states, and on the coarse mesh, in our DFT code, 6 runs (191 to 192 atoms): 32 to 42 s each on one H100.", "single points in PBEsol, RPBE, optB86b-vdW, in our DFT code, 2 runs (191 to 192 atoms): 13 to 31 s each on one H100.", "a search for single sites' forms with the learned potential PET-OMat-S 1.0, which only proposes structures, 2 runs (191 to 192 atoms): 109 to 612 s each on 4 vCPUs (AMD EPYC, Intel Xeon).", "r²SCAN relaxations of one site, in our DFT code, 2 runs (191 to 192 atoms): 67 to 74 s each on 8 vCPUs (AMD EPYC)."]}